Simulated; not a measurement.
{"step": "AlHCl2* → AlCl2* + H*", "face": "γ-TiAl(110)", "about": "Part of a network of reactions for the thermal atomic layer deposition of TiAl on itself. The slab was cut from the crystal at rev-vdW-DF2's lattice (a = 2.808, c = 4.064 Å), and is 8.4 Å thick, with its lowest 57% of atoms held and Al outermost. Its indices are those of the usual four-atom cell, whose a is √2 times that one. In rev-vdW-DF2 it had the lowest surface energy, by only 1 to 3%, of 8 endings of 5 low-index faces that aren't polar, each in its smallest cell, at chemical potentials midway between those of the film's equilibria with its two neighbouring solids. In rev-vdW-DF2's tests of this slab with Cl, CO and an adatom, a finer k-mesh than the energies' moved an energy of adsorption by up to 0.02 eV (1.3%), a wider cell (where the site was the same) by 0.02 eV (1.4%), and more held layers by 0.09 eV (6.0%), where the percentages are of those energies' mean size. The film is taken to be this form of the crystal, though it may grow in another, or be amorphous. The clean slab has no moment in rev-vdW-DF2, but r²SCAN+rVV10 has a magnetic state that is 5 meV an atom lower, which isn't used.", "method": "Plane-wave PAW DFT in our DFT code. rev-vdW-DF2 made the structures and vibrations, from starts that learned potentials proposed, and r²SCAN+rVV10, optB88-vdW and RPBE are single points on those structures. optB88-vdW is close kin to rev-vdW-DF2, so their agreement shows little, and RPBE has no dispersion, so it binds large fragments too weakly. A star marks what is adsorbed. Each fragment is alone in its cell on a clean face, where a film that grows is crowded and rough. Energies are electronic, with no zero-point energy unless they say so. The slab is Al48Ti36, with its lowest 48 atoms held, in a cell of 1.37 nm² by 25 Å, with a dipole correction. Its k-mesh is 2×2 shifted for structures and 3×3 for energies, which are extrapolated from a Gaussian smearing of 0.2 eV. Each energy had a search for lower electronic states. rev-vdW-DF2's also tested for a magnet, and the other methods have spin only where it found one. Wavenumbers are with the slab held still, so by the reduced mass the stretch of a bond to one of its atoms is too low, by up to about half where that atom is much the lighter. Reactants and products are each at their lowest found, and apart, from runs that aren't among those timed here. Free molecules and solids were relaxed in rev-vdW-DF2 too, in cells and meshes of their own, and each method has one cutoff for them and the slab. Atoms count as bonded within 1.22 times the sum of their covalent radii plus 0.1 Å, and hollows of different stacking aren't told apart.", "search": "The learned potential PET-MAD began 18 scans and 40 guesses with the bonds half made, and refined the lowest, which it also tried at 24 other places. Another learned potential climbed from 32 copies of the lowest tops. DFT tried 3 of the lowest paths, and a lower one may exist. Moves between sites and conformers are taken to be faster than the step. One calculator jumped between all these structures, which is the likely cause of any warning on its trajectory's energy.", "known_errors": ["Against 15 barriers of small molecules on Ru, Rh, Ir and NiAl, derived from measurements (three are those of functionals that match molecular beams, one of them RPBE), the mean absolute error was 0.41 eV (46% of the mean size) in rev-vdW-DF2, 0.50 (55%) in r²SCAN+rVV10, 0.35 (39%) in optB88-vdW and 0.16 (18%) in RPBE. On average rev-vdW-DF2 put the 7 from the gas 0.56 eV (77%) too low, the 5 splittings on the surface 0.29 eV (31%) too low and the 3 recombinations 0.28 eV (22%) too high. In rev-vdW-DF2, 29 differences between them of over 0.2 eV (0.87 on average) were 58% off, and 86% had the right sign. So rev-vdW-DF2 missed our pass mark (0.2 eV and 25%, with differences under 50% off and 85% right in sign). RPBE met it. Trends between faces are barely tested. No measured case had a halogen, a precursor or a large ligand, or was on Mo or a silicide.", "In all 26 whole reactions that were checked against tabulated enthalpies (of metal halides, carbonyls and RuO₄), all four methods put the way from the gaseous precursor to the film too far uphill, by a mean 1.6 to 1.9 eV a molecule (47% to 57% of the mean size). Their spread doesn't show this error, and how it's shared among the steps is unknown.", "A random 162 steps were searched again on PET-MAD alone, about three times as hard and from another seed. In rev-vdW-DF2 its top was over 0.1 eV lower (about 14% of a typical barrier) in 24, and that much higher in 11. Only 10 of the lower ones were converged saddles that lead to the products, and those were at most 0.5 eV lower.", "As a test of the program alone, VASP made r²SCAN+rVV10 single points on the same structures for 1099 steps of smaller fragments without spin. Its barriers differed from our DFT code's by a mean 0.004 eV (0.6% of their mean size), and by at most 0.03."], "outcome": "The top is a saddle that was converged on DFT's forces, with a negative curvature along its mode. DFT relaxations from its two sides gave the structures before and after it. Those could stop at 0.05 eV/Å, so either may be a shelf and no true minimum.", "top_above_the_reactants_eV": {"rev-vdW-DF2": 0.11, "r²SCAN+rVV10": 0.15, "optB88-vdW": 0.17, "RPBE": 0.21, "range": "0.10 eV, 62% of their mean size (0.06 eV without RPBE)"}, "top_above_the_free_molecule_eV": {"rev-vdW-DF2": -1.85, "r²SCAN+rVV10": -2.02, "optB88-vdW": -1.76, "RPBE": -1.13, "range": "0.89 eV, 53% of their mean size (0.26 eV without RPBE)", "signs": "agree"}, "reaction_energy_eV": {"rev-vdW-DF2": -0.45, "r²SCAN+rVV10": -0.46, "optB88-vdW": -0.4, "RPBE": -0.38, "range": "0.08 eV, 19% of their mean size (0.06 eV without RPBE)", "signs": "agree"}, "rates": {"about": "By transition-state theory, at kT/h over the highest in free energy of the top and the two sides, with no tunnelling, diffusion or count of equivalent paths. Where two fragments meet, a constant is per site, and is to be multiplied by both coverages. The adsorbate's atoms vibrate harmonically on a rigid slab, with imaginary modes and those under 50 cm⁻¹ raised to that, which understates the entropy of what is loosely bound.", "°C": [200, 300, 400], "forward": {"rev-vdW-DF2_zero_point_change_to_the_top_eV": -0.07, "rev-vdW-DF2_prefactor_over_the_top_at_300_°C_per_s": "1.1e+13", "log10_rate_constant_per_s": {"rev-vdW-DF2": [12.5, 12.6, 12.7], "r²SCAN+rVV10": [12.0, 12.3, 12.4], "optB88-vdW": [11.9, 12.1, 12.3], "RPBE": [11.5, 11.8, 12.0], "range": [1.0, 0.8, 0.7], "range_without_RPBE": [0.6, 0.5, 0.4]}}, "backward": {"rev-vdW-DF2_zero_point_change_to_the_top_eV": -0.05, "rev-vdW-DF2_prefactor_over_the_top_at_300_°C_per_s": "4.5e+12", "log10_rate_constant_per_s": {"rev-vdW-DF2": [7.1, 8.1, 8.8], "r²SCAN+rVV10": [6.5, 7.7, 8.4], "optB88-vdW": [7.0, 8.1, 8.8], "RPBE": [6.9, 7.9, 8.7], "range": [0.6, 0.4, 0.4], "range_without_RPBE": [0.6, 0.4, 0.4]}}, "from_the_gas": {"about": "Of an ideal gas that is trapped at every collision, and then either leaves or takes this step, on 15 sites a nm².", "collisions_per_site_and_s_at_10_Pa": [8100.0, 7400.0, 6800.0], "log10_chance_per_collision": {"rev-vdW-DF2": [0.0, 0.0, 0.0], "r²SCAN+rVV10": [0.0, 0.0, 0.0], "optB88-vdW": [0.0, 0.0, 0.0], "RPBE": [0.0, 0.0, 0.0], "range": [0.0, 0.0, 0.0], "range_without_RPBE": [0.0, 0.0, 0.0]}}}, "in_rev-vdW-DF2": {"apart": {"AlHCl2*": "Al to 4 Al and 1 Ti; Cl to 1 Al (×2); H to 1 Al", "AlCl2*": "Al to 4 Al and 1 Ti; Cl to 1 Al (×2)", "H*": "H to 1 Al and 2 Ti"}, "along_the_path": {"before": {"eV_against_the_top_on_the_structures_mesh": -0.05, "parting_Al1–H4_Å": 1.81, "bonded": "Al to 2 Al and 2 Ti; Cl to 1 Al (×2); H to 1 Ti"}, "top": {"eV_against_the_top_on_the_structures_mesh": 0.0, "parting_Al1–H4_Å": 2.31, "bonded": "Al to 2 Al and 2 Ti; Cl to 1 Al (×2); H to 1 Al and 1 Ti"}, "after": {"eV_against_the_top_on_the_structures_mesh": -0.46, "parting_Al1–H4_Å": 3.89, "bonded": "Al to 4 Al and 1 Ti; Cl to 1 Al (×2); H to 1 Al and 2 Ti"}}, "at_the_top": {"bonds_to_the_slab_Å": {"Al1–Al(s)": [2.63, 2.64], "Al1–Ti(s)": [2.69, 2.85], "Cl2–Al(s)": [2.74], "Cl3–Al(s)": [2.5], "H4–Ti(s)": [1.87], "H4–Al(s)": [1.87]}, "own_bonds_Å": {"Al1–Cl2": 2.22, "Al1–Cl3": 2.28}, "bader_charge_e": -1.6, "bader_charges_e": {"Al1": 0.82, "Cl2": -0.84, "Cl3": -0.86, "H4": -0.72}, "work_function_eV": {"clean": 4.29, "with_it": 4.54}, "d_band_centre_of_the_bonded_atoms_when_clean_eV": 1.13, "largest_move_of_a_slab_atom_Å": 0.38, "wavenumbers_cm-1": "132i 48 62 75 124 172 184 230 379 433 695 1250", "structure_Å": "Al1 0.00 0.00 1.23; Cl2 1.66 -0.16 2.70; Cl3 -1.85 -0.23 2.54; H4 -0.58 -2.14 0.59; Ti(s) -0.03 -1.62 -1.11; Ti(s) 0.00 1.10 -1.22; Al(s) 2.33 -0.28 0.05; Al(s) -2.37 -0.19 0.09; Al(s) -2.10 -3.05 -0.01"}}, "notes": ["No barrier was sought between the gas and its adsorbed state."], "run_times": ["a search for a fragment's poses with the learned potential PET-MAD (88 atoms): 431 s on 16 vCPUs (AMD EPYC).", "a search for a step's saddles with the learned potential PET-MAD (88 atoms): 820 s on 16 vCPUs (AMD EPYC).", "rev-vdW-DF2 search for a saddle and its ends in our DFT code, with the learned potential PET-MAD choosing the steps, 2 runs (88 atoms): 400 to 614 s each on 16 vCPUs (AMD EPYC).", "rev-vdW-DF2 relaxation of a slab in our DFT code (84 atoms): 24 s on 16 vCPUs (AMD EPYC).", "rev-vdW-DF2 single point on a slab in our DFT code, with a search for lower electronic states, 3 runs (84 to 88 atoms): 22 to 301 s each on 16 vCPUs (AMD EPYC, Intel Xeon).", "r²SCAN+rVV10 single point on a slab in our DFT code, with a search for lower electronic states, 2 runs (84 to 88 atoms): 85 to 122 s each on 16 vCPUs (AMD EPYC).", "optB88-vdW single point on a slab in our DFT code, with a search for lower electronic states, 2 runs (84 to 88 atoms): 35 to 125 s each on 16 vCPUs (AMD EPYC, Intel Xeon).", "RPBE single point on a slab in our DFT code, with a search for lower electronic states, 2 runs (84 to 88 atoms): 26 to 152 s each on 16 vCPUs (AMD EPYC, Intel Xeon).", "searches for saddles and their ends with a learned potential, and not DFT (88 atoms): 29 s on one shared H100.", "rev-vdW-DF2 force constants of an adsorbate by finite differences in our DFT code (88 atoms): 312 s on 16 vCPUs (AMD EPYC)."]}